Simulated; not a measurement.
{"formula": "Ca2Au4Zn3", "space_group": "Cmce", "property": "Bader charges", "method": {"name": "r²SCAN, with Bader's analysis of the density", "program": "our DFT code", "known_error": "In our tests on over 100 crystals, our DFT code's and VASP's mean charges of an element differed by 0.01 e in the median, and by about 0.3 e at most, in perchlorates, where our DFT code's match a calculation with all the electrons."}, "notes": ["Sites are numbered by element in the order of the structure's list, and are given only where an element's atoms differ by 0.05 e or more.", "A Bader charge is not an oxidation state: in a salt it's usually smaller, and in an alloy it also counts how the atoms share the space.", "Our own script averages the atoms' charges, and gives any maximum of the density on a bond between two like atoms of a non-metal or metalloid to those atoms.", "Electrons between the atoms, as in an electride, count as an atom's unless the density has a maximum there.", "The values leave out spin–orbit coupling."], "values": {"mean_charges_e": {"Ca": 1.44, "Au": -0.96, "Zn": 0.32}, "charges_of_unlike_sites_e": {"Au1": -0.89, "Au2": -1.03, "Zn1": 0.36, "Zn2": 0.3}, "mean_basin_volumes_Å3": {"Ca": 13.5, "Au": 26.0, "Zn": 14.3}}, "structure": {"cell": {"a": 5.77, "b": 15.448, "c": 7.808}, "sites": [["Ca", "8f", 0, 0.1113, 0.4104], ["Au", "8e", 0.25, 0.4445, 0.25], ["Au", "8f", 0, 0.1839, 0.0256], ["Zn", "4a", 0, 0, 0], ["Zn", "8e", 0.25, 0.2725, 0.25]], "relaxed_in": "r²SCAN", "starting_structure": "a calculated one from the Alexandria database"}, "ground_state": {"method": "r²SCAN", "program": "our DFT code", "energy_above_hull_meV_per_atom": 6, "magnetic_order": "none"}, "run_times": {"this_property": ["Our DFT code, r²SCAN single point with Bader charges (18 atoms, 300 k-points): 27 s on 16 vCPUs (AMD EPYC)."]}}